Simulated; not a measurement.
{"formula": "NiRh4CuGa2", "space_group": "P4/mmm", "property": "magnetocrystalline anisotropy and orbital moments", "method": {"name": "r²SCAN with spin–orbit coupling, in the projected form, by second variation, summed by tetrahedra, without the spins' canting", "program": "dft", "known_error": "On 20 ferromagnetic metals in our tests, given their measured structures and orders, it had the measured easy direction for 16 and the anisotropy constant within a factor of two for 10, but another order can reverse its sign. r²SCAN has no unique form for spins that can tilt. On 60 random magnets with small cells, in the DFT code but with smearing, older PAW data and coarser k-meshes, the spin–orbit part in its multicollinear form, which we trust less, differed from the projected form's by a median of 21%, and had the other sign for 6."}, "notes": ["The anisotropy is for 0 K, and includes the dipolar energy. We haven't tested the orbital moments against measurements.", "The remaining notes are on the crystal's structure and ground state.", "r²SCAN can give a metal moments that are too large, or that the real one lacks, and can choose the wrong order."], "structure": {"cell": {"a": 4.189, "c": 5.939}, "sites": [["Ni", "1a", 0, 0, 0], ["Rh", "4i", 0, 0.5, 0.2474], ["Cu", "1d", 0.5, 0.5, 0.5], ["Ga", "1b", 0, 0, 0.5], ["Ga", "1c", 0.5, 0.5, 0]], "relaxed_in": "r²SCAN", "starting_structure": "a calculated one from the Open Quantum Materials Database"}, "values": {"anisotropy_constant_MJ_per_m3": -0.28, "anisotropy_energy_meV_per_magnetic_atom": -0.18, "easy_plane_at_right_angles_to": "c", "direction_is_clear_of_the_k_point_error": true, "field_that_turns_it_out_of_the_plane_T": 2.6, "spin_magnetisation_T": 0.27, "orbital_moments_μB": {"spins along c": {"Ni": 0.082, "Rh": 0.02, "Cu": -0.002}, "spins along a": {"Ni": 0.087, "Rh": 0.021, "Cu": 0.001}}}, "ground_state": {"method": "r²SCAN", "program": "dft", "energy_above_hull_meV_per_atom": 9, "magnetic_order": "ferromagnetic"}, "notes_on_the_results": {"notes": ["Spin–orbit coupling is added to the collinear state by second variation. In r²SCAN the spin moments within atomic spheres are Ni 1.16, Rh 0.35 μB. The magnetic atoms are taken to be those of Ni.", "The spins lie in the plane at right angles to c. Along c they cost 0.180 meV per magnetic atom more, so K = −0.277 MJ/m³, to within about 0.025 from the k-points and how they are summed.", "In meV per magnetic atom, the energy along a less that along c is made of −0.180 from spin–orbit coupling in second variation with smearing, +0.002 from removing the smearing and −0.001 from the dipolar fields between the atoms (without a sample's shape). Half the change in each element's spin–orbit energy is Ni +0.073, Rh −0.213, Cu −0.019, Ga +0.010. That splits what two elements cause together equally between them, and would add up to the first part if second order were exact.", "Orbital moments are means over a site's atoms, projected on orthogonalised (Löwdin) atomic orbitals, in second variation, and positive where parallel to the atom's spin.", "As a magnet it has no easy axis, and so no magnetic hardness.", "The dipolar part is summed over the spin density of the run without spin–orbit coupling. It leaves out each atom's field on itself, taking an atom to be all the points that lie nearest to it.", "In its projected form, r²SCAN sees the spin density only along the direction that is being tested, so a tilt of the spins away from that direction has no exchange field. Symmetry lets the spins cant when they lie along some of these directions. The projected form leaves out the energy of that canting, which can exceed the whole anisotropy, and reverse its sign.", "The finest k-mesh has 15,309 points. The directions' energies are summed on it by tetrahedra, which have no smearing but converge more slowly with the k-mesh. The density, the spin and orbital moments and the elements' shares have a Gaussian smearing of 0.1 eV. The PAW data and the cutoff, of 528 eV, are the defaults of the DFT code."]}, "run_times": {"this_property": ["r²SCAN single point (8 atoms, 567 k-points, spin-polarised): 37 s on 4 vCPUs (Intel Xeon).", "NumPy and SciPy, dipolar sum over the spin density: 5 s on 4 vCPUs (Intel Xeon).", "r²SCAN single point with force-theorem magnetic anisotropy, continued from the converged state, 2 runs (8 atoms, 567 k-points, spin-polarised): 6.2 min (4,536-point k-mesh for the non-self-consistent bands) and 12 min (15,309-point k-mesh for the non-self-consistent bands) on 4 vCPUs (Intel Xeon).", "Together these used 74 vCPU-minutes."]}}